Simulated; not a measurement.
{"formula": "GaAl2N3", "space_group": "Cm", "property": "point defect", "of": {"defect": "Si on Al's site", "site": ["Al", "2a", 0.6655, 0, 0.3325]}, "method": {"name": "HSE06 supercell at one k-point, with the atoms held where r²SCAN left them after a search in PBEsol, and corrected for its size", "program": "VASP 6.6.1, with our DFT code for the band gap and the permittivities, and pydefect 0.10.1 for the correction", "known_error": "Twenty donors' levels were 0.13 eV from measured ones on average, but the eight deeper than 0.1 eV were 0.3 off and the worst 1.2."}, "notes": ["Only the nearest neighbours are listed, so longer bonds may be left out.", "The remaining notes are on the crystal's structure and ground state.", "The gap in r²SCAN is typically 20 to 30% too narrow, by our tests."], "caution": "Some of these results are doubtful; see the notes after them.", "structure": {"cell": {"a": 11.475, "b": 3.131, "c": 7.414, "beta": 104.81}, "sites": [["Ga", "2a", 0, 0, 0], ["Ga", "2a", 0.3325, 0, 0.6641], ["Al", "2a", 0.0556, 0, 0.6086], ["Al", "2a", 0.3866, 0, 0.2773], ["Al", "2a", 0.6655, 0, 0.3325], ["Al", "2a", 0.7208, 0, 0.945], ["N", "2a", 0.1281, 0, 0.8691], ["N", "2a", 0.1785, 0, 0.4785], ["N", "2a", 0.4621, 0, 0.5367], ["N", "2a", 0.5144, 0, 0.1574], ["N", "2a", 0.7913, 0, 0.2067], ["N", "2a", 0.8451, 0, 0.8202]], "relaxed_in": "r²SCAN", "starting_structure": "a calculated one from the Materials Project"}, "values": {"host_band_gap_eV": 4.68, "stable_charges": [1, 0], "transition_levels": [{"charges": "+1/0", "above_valence_band_eV": 4.63, "below_conduction_band_eV": 0.05, "kind": "shallow donor"}]}, "ground_state": {"method": "r²SCAN", "program": "our DFT code", "energy_above_hull_meV_per_atom": 6, "magnetic_order": "none"}, "notes_on_the_results": {"notes": ["Charges from +1 to −1 were calculated, in a supercell of 96 atoms whose images lie 9.7 Å apart. There, at one mean-value k-point, away from Γ, VASP relaxed eleven defect structures with PBEsol, and then, with r²SCAN, the best at each charge that the defect held. A relaxation stops, often at its first step in the second functional, once it is predicted to gain under 4 meV more in the first or 8 meV in the second, and that gain is counted. One that runs out of steps may have up to 50 meV left. The size correction (after Kumagai and Oba) uses a static permittivity of 8.3 to 9.5 by axis. Of three sites it is on the one that is lowest at a charge of +1, by 0.07 and 0.15 eV in PBEsol. Its other charges were started only there, and on another site its levels may differ. Of the four sites that Al has, only three were calculated.", "VASP then ran HSE06 on two of the defect's structures and on the perfect cell, with the atoms held. Those are the states that were stable in r²SCAN or might become so, and the hybrid hasn't tested any other charge. The valence-band top is the perfect cell's highest level, moved by r²SCAN's step from its k-point to the true top, and the gap of 4.7 eV is HSE06's by our DFT code.", "As the Fermi level rises through the gap, the defect's charge goes from +1 to 0. (+1/0) is shallow: no deeper state of its electron was found, and a hydrogen-like model with a calculated band mass of 0.28 free-electron masses binds it by roughly 0.05 eV. No negative state was found to be stable in the gap.", "Counting from the valence-band top, the study from r²SCAN's energies, in the same gap, has (+1/0) shallow, about 0.05 eV from the conduction-band bottom by a hydrogen-like model.", "At a charge of +1, it has 4 N at 1.78 Å, where Al had 4 N at 1.88 to 1.91 Å.", "In HSE06 some of the charge is in a band at a charge of 0, so that state is left out.", "These further numbers aren't settled. A state at a charge of 0 isn't counted, since some of the charge is in a band. If it is counted, then by HSE06's own states, at +1 and 0, (+1/0) lies 0.51 eV inside the conduction band. The energy of so spread an electron depends on the cell. At its one k-point, the perfect crystal's lowest empty level lies 0.89 eV above the conduction-band bottom, and the electron gains up to 0.13 eV by exchange with itself.", "A shallow level's depth isn't the hybrid's own, since the model takes its mass and permittivity from the study in r²SCAN. HSE06 often makes so wide a gap too narrow, by a few tenths of an eV or, in the widest, by over 2 eV, so levels may lie further from one edge or both than is given, and one just inside the true gap may be missed."]}, "run_times": {"this_property": ["Our DFT code, r²SCAN single point (12 atoms, 81 k-points): 15 s on 4 vCPUs (AMD EPYC 7R13).", "Our DFT code, HSE06 single point (12 atoms, 48 k-points): 28 s on 16 vCPUs (AMD EPYC).", "Our DFT code, r²SCAN single point with band energies (12 atoms, 162 k-points, bands at 4 k-points): 13 s on 4 vCPUs (AMD EPYC).", "Our DFT code, r²SCAN DFPT Γ-point phonons, permittivity and Born charges with their ground state (12 atoms, 81 k-points, further k-points of its own for the field's response): 54 s on 4 vCPUs (Intel Xeon 6975P-C).", "pydefect, finite-size charge corrections, 14 runs: 2 to 4 s each on 4 vCPUs (AMD EPYC), summing to 36 s.", "Its runs, timed or not, include those on the perfect crystal, and the semilocal search for the defect's structures."]}}